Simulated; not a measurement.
{"formula": "La2Zn3In", "space_group": "Fmmm", "property": "plasma frequency and Fermi velocity", "method": {"name": "r²SCAN", "program": "The DFT code and BoltzTraP2 26.3.1", "known_error": "In our tests on 28 metals, its plasma frequencies missed the measured ones by 13% in the median and were mostly too high, most of all in the magnets Fe and FeSn, at 1.7 and 2.6 times the measured."}, "notes": ["BoltzTraP2 interpolated the bands from 2293 irreducible k-points. The sums over the Fermi surface are at 300 K, without spin–orbit coupling. The plasma frequency is Drude's, unscreened. All electrons are taken to have one mean free path λ, which isn't calculated. Correlations that make electrons heavier are left out.", "These are the figures of the magnetic order that is given, and can change much with that order."], "caution": "The crystal's structure or ground state is in some doubt; see the notes after the results.", "values": {"plasma_frequency_eV": 2.77, "rms_fermi_velocity_1e5_m_per_s": 3.36, "resistivity_times_mean_free_path_1e-16_ohm_m2": 23.6, "lowest_plasma_frequency_eV": 2.66, "highest_plasma_frequency_eV": 2.91, "resistivity_times_mean_free_path_along_best_axis_1e-16_ohm_m2": 20.7, "resistivity_times_mean_free_path_along_worst_axis_1e-16_ohm_m2": 28.2, "spin_polarisation_of_current_percent": 22}, "structure": {"cell": {"a": 7.827, "b": 9.349, "c": 16.172}, "sites": [["La", "8f", 0.25, 0.25, 0.25], ["La", "8g", 0.2386, 0, 0], ["Zn", "8i", 0, 0, 0.1634], ["Zn", "16m", 0, 0.2462, 0.0807], ["In", "8i", 0, 0, 0.3355]], "relaxed_in": "r²SCAN", "starting_structure": "a calculated one from the Alexandria database"}, "ground_state": {"method": "r²SCAN", "program": "dft", "energy_above_hull_meV_per_atom": 42, "magnetic_order": "ferromagnetic", "kind_of_order_is_decided_in_this_method": false}, "notes_on_the_results": {"notes": ["The plasma frequency is 2.91 eV along b, 2.74 along a and 2.66 along c, with a root mean square of 2.77.", "The resistivity times λ is 20.7 × 10⁻¹⁶ Ω m² along a, 23.3 along b and 28.2 along c, with a harmonic mean of 23.6.", "The mean plasma frequency is 2.16 eV for the majority spin and 1.73 eV for the minority spin, which add in squares. In these sums the two spins have 0.37 and 0.27 states per eV and atom, with root-mean-square velocities of 3.43 and 3.25 × 10⁵ m/s. With one relaxation time, the current's spin polarisation is 22%, in favour of the majority spin.", "The remaining notes are on the crystal's structure and ground state.", "The magnetic order is undecided, since the lowest states are too close to rank with confidence. DFT often gives a metal weak moments that the real one lacks, so this one's may not be real."]}, "run_times": {"this_property": ["r²SCAN single point with band energies, 11 runs (12 atoms, 297 k-points, spin-polarised): from 35 s (bands at 54 k-points) to 2.1 min (bands at 764 k-points) on 16 vCPUs, summing to 16 min.", "BoltzTraP2, band interpolation and Boltzmann transport, 5 runs (12 atoms, 18 bands): from 5 s (54 irreducible k-points) to 38 s (2,293 irreducible k-points) on 4 vCPUs (AMD EPYC), summing to 72 s.", "Together these used 4.3 vCPU-hours."]}}